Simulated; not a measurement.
{"formula": "KAgS2", "space_group": "C2/c", "property": "spin–orbit splittings at the band edges", "method": {"name": "r²SCAN with spin–orbit coupling", "program": "dft", "known_error": "In our tests on 11 semiconductors with no atom heavier than tellurium, r²SCAN's split-off energies were typically 5% under the measured ones (in Carrier and Wei, arXiv:cond-mat/0403409), while its gaps are usually too narrow, and its spin splittings have had only one test against measurement (Sakano et al., arXiv:1205.3005)."}, "notes": ["The bands, and so the gap, were made self-consistent with spin–orbit coupling, with no atom moved.", "The crystal has an inversion, which with time reversal keeps every level twofold, so no band's spins are split.", "Coordinates of k are in the reciprocal axes of the conventional cell.", "The remaining notes are on the crystal's structure and ground state.", "r²SCAN+rVV10 puts Cu's and Ag's filled d levels too high, so such a compound's gap is typically 0.6 to 1.1 eV too narrow, and can close."], "values": {"r²SCAN_gap_without_the_coupling_eV": 1.53, "r²SCAN_gap_with_the_coupling_eV": 1.52, "valence_top_at": "zone-boundary point k = (0.5, 0.5, −0.5)", "conduction_bottom_at": "near k = (0.25, 0, 0.17)", "valence_spin_splitting_meV": 0, "valence_spin_splitting_coefficient_α_eV_Å": 0, "conduction_spin_splitting_meV": 0, "conduction_spin_splitting_coefficient_α_eV_Å": 0}, "structure": {"cell": {"a": 6.951, "b": 5.938, "c": 10.259, "beta": 101.94}, "sites": [["K", "4e", 0, 0.1488, 0.25], ["Ag", "4c", 0.25, 0.25, 0], ["S", "8f", 0.038, 0.355, 0.6546]], "relaxed_in": "r²SCAN+rVV10", "starting_structure": "a calculated one from the Alexandria database"}, "ground_state": {"method": "r²SCAN+rVV10", "program": "dft", "energy_above_hull_meV_per_atom": 101, "magnetic_order": "none"}, "notes_on_the_results": {"notes": ["Without the coupling, neither edge is a threefold level that lies clear of the other bands, so no split-off energy is given."]}, "run_times": {"this_property": ["r²SCAN single point, 2 runs (8 atoms): 6 s (48 k-points) and 18 s (192 k-points) on 4 vCPUs (Intel Xeon).", "r²SCAN single point with band energies, 3 runs (8 atoms, 48 k-points): from 6 s (bands at 15 k-points) to 14 s (bands at 105 k-points) on 4 vCPUs (Intel Xeon), summing to 31 s.", "r²SCAN+SOC single point with band energies (8 atoms, 48 k-points, with a search for the band edges over many further k-points): 14 s on 16 vCPUs (Intel Xeon).", "Together these used 7.4 vCPU-minutes."]}}